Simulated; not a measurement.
{"molecule": "GaMe(nBu)", "what": "The cross section and rate for the ionisation of butyl(methyl)gallium by electrons, with its polarisability, in the gas", "formula": "C5H12Ga", "ligands": {"Me": "methyl", "nBu": "butyl"}, "about": "Each species is calculated as one molecule in vacuum, in its lowest form found. Molecules are chosen to fill series, and some have never been made.", "series": ["The ions of MMe(nBu), in the gas", "The ions of GaMeX, in the gas"], "method": {"structure": "The lowest form found of the neutral, a doublet, from starts that the learned potential OrbMol-v2 proposed. It was relaxed in ωB97X-D3(BJ), in PySCF.", "cross_section": "The binary-encounter-Bethe (BEB) model of Kim and Rudd (Phys. Rev. A 50, 3954), a formula with no fitted constant, on the binding and kinetic energies of Hartree–Fock orbitals from PySCF 2.15.1. Those are in def2-TZVP. The level with the largest share (99%) of the orbital that ωB97X-D3(BJ)'s ion lacks is moved to ωB97M-V's vertical ionisation energy, as is any that lies above that, and the others keep Hartree–Fock's energies, which are often too deep. The rates depend strongly on those levels, so they're rougher than the peak. It's the total over all the ions that a collision gives, but leaves out excitation followed by autoionisation. Orbitals of like energies are listed together. Atoms beyond Ne have that basis uncontracted, and SBKJC core potentials, after Huo and Kim (Chem. Phys. Lett. 319, 576). Ionisation from those cores is left out.", "on_G₀W₀'s_levels": "The same sum, on ωB97X-D3(BJ)'s orbitals in that basis, with their binding energies from PySCF's G₀W₀ (density-fitted, by analytic continuation), and with no level moved. Each estimates a band of the photoelectron spectrum, without spin–orbit coupling, though beyond about 20 eV a real band often breaks up into satellites. Levels that DFT puts deeper than 40 eV only keep DFT's energies, and are marked so. A level's make-up is Löwdin's, in the free atoms' orbitals. Each spin has levels of its own, which only roughly stand for the ion's multiplets.", "dipole_and_polarisability": "ωB97M-V without its VV10 term, in PySCF, with all electrons in x2c-TZVPPall and diffuse functions. The polarisability is the electronic part alone, from the dipole in small static fields."}, "checks_against_measurements": ["On 13 measured peak cross sections of main-group molecules (etchants, CO2 and halides of Si, Ga, Ge and Sn), BEB on Hartree–Fock's levels is off by a mean of 1.54 Å² (20.6%), and it misses the limits that were set beforehand (20% in values, 50% in their differences, and 85% of those with the right sign). Its mean signed error is -9.8%, and its largest is 3.71 Å². Its differences between related molecules are 38% off, and 10 of the 11 that are clearly not zero have the right sign. On those 13, BEB on G₀W₀'s levels is off by 22.7%, and misses the limits too. On 7 more (alcohols, oxides of nitrogen and C2H2), which are too few to judge, the two are off by 12.5% and 20.6%, or 16.1% and 19.5% with a rough value for SiMe4.", "The rates, and the cross sections away from the peak, aren't checked.", "On 240 measured photoelectron bands up to 20 eV, of 50 small closed-shell molecules with no metal (matched in order), G₀W₀ is off by a mean of 0.24 eV (1.6%) and at most 1.0 eV, which passes the limit of 3% that was set beforehand. On 58 measured first bands of closed shells, many with heavy atoms, G₀W₀ is off by a mean of 0.15 eV (1.3%) and at most 0.5 eV, which passes the limit of 3% that was set beforehand. Radicals' aren't checked.", "On 16 measured polarisabilities (of hydrides, halides, three metallocenes and OsO4), ωB97M-V is off by a mean of 0.31 Å³ (3.6%), which passes the limit of 6% that was set beforehand, as do its trends. It had no case like this one, so this counts as unchecked."], "vertical_ionisation_energy_eV": {"ωB97M-V": 6.66, "PBE0-D3(BJ)": 6.65, "r²SCAN-D4": 6.71, "B2GP-PLYP-D3(BJ)": 6.62, "CCSD(T)": 6.67}, "Hartree–Fock_orbitals_[binding_eV,kinetic_eV,electrons]": [[7.3, 24.0, 1, "moved to the ionisation energy"], [9.5, 33.5, 1], [10.3, 34.3, 1], [12.6, 31.4, 5], [13.0, 31.8, 1], [13.8, 29.7, 2], [14.1, 28.1, 2], [14.5, 26.0, 4], [14.9, 27.3, 2], [15.7, 26.3, 2], [17.0, 24.3, 4], [21.0, 33.5, 2], [23.6, 35.6, 2], [24.7, 36.5, 2], [26.4, 38.0, 2], [29.1, 37.4, 2], [31.2, 349.3, 10], [122.4, 166.8, 6], [178.4, 88.6, 2], [305.2, 435.9, 10]], "BEB_cross_section_Å²": {"8 eV": 0.284, "10 eV": 0.716, "12 eV": 1.29, "15 eV": 2.75, "20 eV": 6.5, "30 eV": 11.8, "50 eV": 16.2, "70 eV": 17.1, "100 eV": 16.5, "200 eV": 13.1, "500 eV": 7.81, "1000 eV": 4.8}, "its_peak": {"eV": 72, "Å²": 17.1}, "BEB_rate_coefficient_for_Maxwellian_electrons_m³_per_s": {"kT = 2 eV": {"value": 9.2e-16, "with_the_methods'_highest_and_lowest_ionisation_energies": [8.9e-16, 9.4e-16]}, "kT = 3 eV": {"value": 5e-15, "with_the_methods'_highest_and_lowest_ionisation_energies": [4.9e-15, 5e-15]}, "kT = 5 eV": {"value": 2.6e-14, "with_the_methods'_highest_and_lowest_ionisation_energies": [2.6e-14, 2.6e-14]}, "kT = 10 eV": {"value": 1.2e-13, "with_the_methods'_highest_and_lowest_ionisation_energies": [1.2e-13, 1.2e-13]}}, "on_G₀W₀'s_levels": {"G₀W₀_levels_[binding_eV,kinetic_eV,electrons,make-up]": [[6.8, 26.8, 1, "50% Ga 4p, 20% Ga 4s"], [9.1, 35.6, 1, "69% C 2p"], [9.6, 36.5, 1, "70% C 2p"], [11.9, 32.4, 5, "62% C 2p, 33% H 1s"], [12.2, 33.6, 1, "68% C 2p, 21% H 1s"], [12.9, 29.7, 2, "64% C 2p, 29% H 1s"], [13.2, 29.3, 2, "60% C 2p, 30% H 1s"], [13.7, 27.4, 6, "61% C 2p, 31% H 1s"], [14.6, 26.9, 2, "66% C 2p, 28% H 1s"], [15.8, 24.9, 4, "68% C 2p, 25% H 1s"], [18.9, 35.0, 2, "35% H 1s, 31% C 2p"], [20.8, 39.3, 2, "41% C 2s, 30% H 1s"], [21.7, 47.6, 2, "48% C 2s, 36% H 1s"], [23.0, 53.7, 2, "52% C 2s, 26% H 1s"], [25.3, 46.4, 2, "62% C 2s, 22% H 1s"], [25.3, 343.3, 10, "96% Ga 3d"], [104.5, 165.7, 6, "100% Ga 3p", "DFT's"], [155.3, 87.9, 2, "99% Ga 3s", "DFT's"], [279.3, 435.5, 10, "99% C 1s", "DFT's"]], "BEB_cross_section_Å²": {"8 eV": 0.219, "10 eV": 0.673, "12 eV": 1.29, "15 eV": 3.34, "20 eV": 7.61, "30 eV": 13.6, "50 eV": 18.1, "70 eV": 18.9, "100 eV": 18.3, "200 eV": 14.4, "500 eV": 8.6, "1000 eV": 5.29}, "its_peak": {"eV": 70, "Å²": 18.9}, "BEB_rate_coefficient_for_Maxwellian_electrons_m³_per_s": {"kT = 2 eV": 9.2e-16, "kT = 3 eV": 5.4e-15, "kT = 5 eV": 2.9e-14, "kT = 10 eV": 1.4e-13}, "agreement": "Its first level, at 6.82 eV, is 2% above ωB97M-V's vertical ionisation energy. Its peak is 11% above that on Hartree–Fock's levels, and its rate at kT = 3 eV is 9% above theirs."}, "in_ωB97M-V": {"dipole_moment_D": 0.94, "mean_polarisability_Å³": 15.3}, "atoms_in_ωB97X-D3(BJ)_Å": "Ga 0.000 0.000 0.000; C -0.117 -0.450 1.941; H -0.755 0.286 2.457; H 0.879 -0.441 2.414; H -0.572 -1.441 2.089; C 1.820 -2.424 -0.465; C 3.008 -1.540 -0.844; C 2.946 -0.118 -0.272; C 1.728 0.689 -0.740; H 1.662 -2.445 0.625; H 0.880 -2.093 -0.949; H 1.967 -3.463 -0.799; H 3.086 -1.486 -1.945; H 3.936 -2.023 -0.495; H 3.878 0.407 -0.551; H 2.956 -0.178 0.832; H 1.694 0.743 -1.840; H 1.801 1.731 -0.378", "run_times": ["ωB97X-D3(BJ) relaxations of a neutral species, with its vibrations, and its single points in four functionals and with spin–orbit coupling, and its ions at that structure, its Hartree–Fock orbitals and its dipole in small fields, in PySCF (18 atoms): 717 s on 8 vCPUs (Intel Xeon).", "ωB97X-D3(BJ) single points of a neutral and its cation, with the neutral's Hartree–Fock orbitals and G0W0 levels, in PySCF (18 atoms): 283 s on 4 vCPUs (AMD EPYC)."]}